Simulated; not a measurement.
{"material": "amorphous SiO₂/largely crystalline HfO₂ with an oxide layer of La, at 10.9×10¹⁴ cations/cm²", "family": "thinner and thicker dipole layers between amorphous silica and largely crystalline hafnia", "design": {"dopant": "La", "codopant": null, "share": 50, "cations": 12}, "added_cations_1e14_per_cm2": {"La": 10.88}, "method": "Learned potentials made this structure. NEP89 quenched the two films, and PET-MAD relaxed them, and then, with every mass set to 25 u, melted the middle of the stack at 5000 K, held it at 3200 K for 4.5 ps, cooled it to 1400 K in 9 ps and then to 100 K, and relaxed it. r²SCAN at 500 eV (PAW, Γ point, dipole correction) then relaxed it for up to 12 steps, towards 0.12 eV/Å. Atoms tagged 0 stayed where the potentials put them, and those tagged 2 moved as one body. The undoped stacks' and crystalline oxides' values were calculated beforehand in the DFT code, with the same PAW files. A threshold shift is the vacuum step of a blank, which is the same stack with a layer of HfO₂, less this stack's. The blank's layer has as many cations as this one. What HSE06 adds to the blank is taken from a blank with eight. No cell was tested for whether bonds still join the silica to the hafnia.", "check_against_measurements": "At this dose the method failed its check. With La, Al and Y, mean shifts from the blank were 0.37 V off, where predicting no shift gives 0.29, though the three came out in the measured order. From the stack with no layer, which wasn't the check's zero, they were 0.20 V off. The measured values were interpolated or scaled from other doses, and the other elements and quantities are unchecked at this one. Measured with La alone, in other stacks: −55 mV for each 10¹⁴/cm² (Suarez-Segovia et al., IEEE Electron Device Letters), and −0.35 V from a cap of unknown dose (Sato et al., VLSI Symposium 2008).", "limits": "There is no silicon channel, gate metal or fixed charge, and the layer was put at the interface by hand. The potentials have no explicit long-range electrostatics. PET-MAD's energies favour large dipoles more than r²SCAN's do, so it probably exaggerates differences between layers. The slab's free faces can set its gap. The melt's height is fixed by an assumed volume for each oxide, which the added thickness mostly repeats.", "note": "This is one small glass. Its step scatters from glass to glass by 0.6 to 1.2 V, depending on the layer, so only the mean of many is a prediction. A state's shares are as the DFT code divides it among the atoms, and another division would give other shares.", "zero_of_the_shifts": "The blank only adds HfO₂ to HfO₂, which should shift nothing, yet its vacuum step lies 0.41 ± 0.05 V from that of the stack with no layer, for an unknown cause. So the zero of these shifts is unsure by about that much, and those from the blank were mostly more negative than the measured ones.", "threshold_shift_of_all_cells_V": {"mean": -0.911, "standard_error": 0.063, "cells": 128, "mean_from_the_stack_with_no_layer": -0.501}, "r2SCAN": {"vacuum_step_hafnia_less_silica_eV": 0.078, "slab_gap_eV": 3.654, "highest_filled_state_shares": {"O": 0.95, "Si": 0.0, "Hf": 0.04, "La": 0.0}, "lowest_empty_state_shares": {"O": 0.48, "Si": 0.15, "Hf": 0.0, "La": 0.37}, "threshold_shift_V": -1.09, "largest_force_left_eV_per_angstrom": 0.099, "dopants": {"La": {"effective_coordination_number": 5.29, "oxygen_bond_angstrom": 2.413, "share_of_its_oxygens_on_Si": 0.48, "share_of_its_oxygens_on_Hf": 0.45}}, "Si_O_Si_bridges": 40, "oxygens_on_one_Si": 16, "O_O_bonds": 0}, "structure_from_the_learned_potentials": {"cell_angstrom": [10.5, 10.5, 31.0], "elements": "O O Si O O O O O O Si Si O Si Si Si O O O Si O O O Si O O O Si Si O O Si O O O Si O Si O O Si O O O O O Si O Si O Si Si O O Si Si Si O O O O O Si O O O O Si Si O O O O Hf O O Hf Hf O O Hf O O O Hf O O O O O O O O O Hf O O O Hf Hf O O Hf O Hf O O Hf O Hf O Hf O O O Hf O Hf Hf O O O O O Hf Hf O Hf Hf Hf Hf O O O O O O Hf O O O O Hf O O La La O O O O La O O O La O O O O O O O La O O La La La La La La O O La", "tags": "011110111000001011111011111000010110111000100010011000110110111011010101211221211111222112112222112221111222212121111222221121121111112211222222111111111111111111111111111111", "positions_angstrom": [[4.499, 5.243, 8.093], [1.889, 2.364, 9.78], [4.419, 3.371, 11.922], [4.786, 8.305, 15.307], [7.42, 7.514, 15.79], [5.368, 9.921, 7.923], [8.93, 4.164, 12.277], [1.381, 0.489, 11.633], [3.061, 9.087, 12.33], [0.792, 3.009, 8.744], [7.914, 2.068, 6.469], [8.447, 5.785, 8.603], [2.76, 0.124, 5.729], [0.438, 2.083, 5.959], [8.127, 7.253, 9.195], [2.792, 8.955, 5.315], [0.268, 5.397, 10.799], [9.113, 8.45, 8.942], [4.183, 9.472, 11.227], [7.793, 7.123, 10.908], [5.313, 5.912, 10.571], [0.823, 3.657, 5.574], [6.169, 7.245, 10.498], [6.278, 0.959, 9.898], [0.356, 9.048, 13.007], [7.613, 0.494, 12.121], [1.836, 2.063, 11.379], [3.788, 9.513, 8.116], [1.086, 4.467, 8.025], [6.609, 2.054, 5.464], [2.963, 7.455, 6.146], [4.073, 3.824, 10.388], [4.731, 3.863, 5.839], [5.877, 2.622, 11.869], [4.112, 5.266, 9.661], [4.02, 1.155, 5.31], [1.529, 6.448, 10.918], [5.342, 8.371, 11.255], [7.644, 4.682, 15.185], [8.201, 5.135, 7.146], [9.337, 1.757, 5.716], [6.716, 5.608, 6.577], [0.719, 3.017, 12.06], [8.079, 3.522, 7.173], [2.84, 0.066, 7.348], [6.01, 0.874, 8.339], [0.948, 7.901, 10.501], [5.057, 2.26, 5.997], [9.622, 5.495, 6.375], [10.131, 3.974, 11.234], [6.238, 1.122, 11.482], [3.342, 8.028, 7.623], [1.396, 0.926, 5.269], [5.08, 5.308, 6.564], [6.294, 8.002, 14.782], [0.712, 6.244, 16.068], [7.493, 1.018, 7.66], [4.954, 0.217, 11.968], [6.53, 7.588, 8.941], [1.676, 6.366, 6.163], [2.73, 6.058, 9.858], [7.61, 0.303, 13.811], [9.991, 3.17, 9.765], [4.261, 6.503, 5.766], [3.568, 9.683, 9.752], [0.13, 5.076, 15.048], [0.707, 5.04, 6.513], [1.717, 9.89, 12.882], [0.707, 1.94, 7.541], [3.242, 2.22, 12.14], [5.08, 1.998, 7.61], [6.781, 9.426, 14.06], [9.087, 4.746, 24.192], [7.679, 4.973, 19.884], [1.784, 7.33, 15.449], [3.836, 2.159, 25.298], [7.336, 2.16, 25.3], [5.597, 5.096, 21.847], [5.585, 6.108, 25.673], [0.365, 1.166, 18.175], [2.206, 7.453, 21.451], [7.325, 10.382, 19.914], [0.291, 4.969, 20.088], [9.06, 9.319, 19.912], [0.332, 8.883, 23.916], [9.088, 3.304, 25.722], [3.835, 8.882, 23.913], [4.402, 4.352, 13.147], [5.526, 2.3, 18.408], [3.84, 6.16, 23.714], [9.179, 5.101, 22.112], [5.521, 10.396, 22.126], [7.33, 8.881, 23.915], [9.08, 9.995, 24.199], [7.334, 6.162, 23.714], [9.081, 0.86, 25.672], [3.819, 0.469, 20.236], [1.99, 3.67, 20.017], [5.583, 9.998, 24.202], [7.34, 3.632, 23.906], [2.085, 3.302, 25.716], [0.414, 0.999, 21.593], [0.11, 2.43, 19.839], [4.048, 1.649, 21.76], [9.14, 2.216, 21.948], [0.336, 6.163, 23.713], [5.588, 4.748, 24.191], [5.584, 0.863, 25.679], [0.332, 7.405, 25.302], [2.078, 10.178, 22.11], [3.834, 7.406, 25.302], [2.17, 2.514, 18.312], [9.08, 8.55, 25.727], [3.97, 3.358, 20.494], [7.343, 1.046, 21.589], [2.057, 4.897, 22.082], [9.156, 3.728, 20.608], [0.334, 2.159, 25.296], [2.083, 6.106, 25.669], [3.838, 3.63, 23.904], [2.084, 0.86, 25.669], [0.332, 0.911, 23.713], [9.659, 7.696, 21.047], [0.468, 6.342, 21.608], [7.33, 7.406, 25.303], [3.912, 2.004, 15.89], [5.931, 3.703, 19.819], [2.083, 9.994, 24.197], [7.221, 1.036, 18.073], [3.771, 5.923, 21.508], [7.838, 2.485, 16.87], [9.044, 10.16, 21.919], [9.132, 0.031, 17.961], [3.417, 8.687, 18.978], [3.841, 0.911, 23.715], [2.083, 8.549, 25.725], [3.466, 9.019, 20.92], [0.363, 10.345, 19.903], [7.331, 0.912, 23.716], [0.336, 3.632, 23.902], [5.581, 8.553, 25.731], [2.087, 4.746, 24.191], [9.084, 6.108, 25.671], [5.586, 3.306, 25.717], [0.249, 9.368, 15.634], [3.785, 0.474, 18.014], [5.694, 5.069, 18.163], [5.884, 0.086, 16.956], [2.08, 6.327, 12.399], [7.671, 2.423, 19.816], [9.994, 9.43, 10.745], [1.542, 10.371, 17.243], [3.881, 5.085, 15.88], [9.988, 7.197, 16.57], [4.589, 0.22, 14.724], [2.001, 2.274, 21.573], [9.086, 0.35, 14.4], [7.914, 7.821, 19.139], [6.221, 6.9, 13.582], [1.493, 5.446, 17.259], [5.906, 2.454, 21.645], [2.12, 0.021, 14.29], [7.997, 6.22, 17.653], [0.151, 2.152, 16.419], [3.07, 5.495, 19.643], [2.088, 3.449, 16.043], [7.248, 6.803, 21.394], [3.615, 6.598, 17.741], [8.43, 6.018, 13.662], [3.7, 6.449, 13.891], [5.707, 3.594, 16.196], [6.673, 1.504, 14.347], [4.886, 7.606, 21.192], [9.052, 2.814, 14.967]]}, "structure_after_r2SCAN": {"cell_angstrom": [10.5, 10.5, 31.0], "elements": "O O Si O O O O O O Si Si O Si Si Si O O O Si O O O Si O O O Si Si O O Si O O O Si O Si O O Si O O O O O Si O Si O Si Si O O Si Si Si O O O O O Si O O O O Si Si O O O O Hf O O Hf Hf O O Hf O O O Hf O O O O O O O O O Hf O O O Hf Hf O O Hf O Hf O O Hf O Hf O Hf O O O Hf O Hf Hf O O O O O Hf Hf O Hf Hf Hf Hf O O O O O O Hf O O O O Hf O O La La O O O O La O O O La O O O O O O O La O O La La La La La La O O La", "tags": "011110111000001011111011111000010110111000100010011000110110111011010101211221211111222112112222112221111222212121111222221121121111112211222222111111111111111111111111111111", "positions_angstrom": [[4.499, 5.243, 8.093], [1.906, 2.394, 9.76], [4.398, 3.471, 11.9], [4.782, 8.458, 15.168], [7.416, 7.717, 15.644], [5.368, 9.921, 7.923], [8.924, 4.229, 12.226], [1.422, 0.536, 11.568], [3.07, 9.111, 12.276], [0.792, 3.009, 8.744], [7.914, 2.068, 6.469], [8.447, 5.785, 8.603], [2.76, 0.124, 5.729], [0.438, 2.083, 5.959], [8.09, 7.251, 9.181], [2.792, 8.955, 5.315], [0.227, 5.433, 10.698], [9.033, 8.472, 8.906], [4.194, 9.561, 11.2], [7.76, 7.127, 10.881], [5.163, 6.058, 10.603], [0.823, 3.657, 5.574], [6.139, 7.305, 10.494], [6.258, 0.989, 9.878], [0.329, 9.111, 12.88], [7.624, 0.625, 12.019], [1.845, 2.118, 11.365], [3.788, 9.513, 8.116], [1.086, 4.467, 8.025], [6.609, 2.054, 5.464], [2.963, 7.455, 6.146], [3.99, 3.924, 10.383], [4.731, 3.863, 5.839], [5.862, 2.751, 11.749], [4.042, 5.346, 9.638], [4.02, 1.155, 5.31], [1.473, 6.501, 10.803], [5.424, 8.545, 11.181], [7.722, 4.88, 15.019], [8.201, 5.135, 7.146], [9.337, 1.757, 5.716], [6.716, 5.608, 6.577], [0.708, 3.07, 12.019], [8.079, 3.522, 7.173], [2.84, 0.066, 7.348], [6.01, 0.874, 8.339], [0.894, 7.948, 10.384], [5.057, 2.26, 5.997], [9.622, 5.495, 6.375], [10.116, 4.019, 11.186], [6.216, 1.233, 11.449], [3.342, 8.028, 7.623], [1.396, 0.926, 5.269], [5.08, 5.308, 6.564], [6.286, 8.169, 14.632], [0.757, 6.43, 15.854], [7.493, 1.018, 7.66], [4.913, 0.343, 11.931], [6.492, 7.549, 8.912], [1.676, 6.366, 6.163], [2.644, 6.12, 9.709], [7.611, 0.456, 13.705], [9.978, 3.166, 9.739], [4.261, 6.503, 5.766], [3.549, 9.727, 9.732], [0.235, 5.245, 14.826], [0.707, 5.04, 6.513], [1.711, 9.92, 12.805], [0.707, 1.94, 7.541], [3.228, 2.319, 12.154], [5.08, 1.998, 7.61], [6.772, 9.586, 13.916], [9.173, 5.041, 23.995], [7.746, 5.243, 19.7], [1.85, 7.522, 15.289], [3.922, 2.454, 25.1], [7.422, 2.455, 25.102], [5.666, 5.367, 21.633], [5.671, 6.404, 25.475], [0.436, 1.434, 18.007], [2.285, 7.739, 21.249], [7.401, 10.65, 19.726], [0.365, 5.246, 19.906], [9.145, 9.601, 19.736], [0.418, 9.178, 23.719], [9.174, 3.599, 25.524], [3.921, 9.177, 23.716], [4.421, 4.448, 13.126], [5.594, 2.536, 18.224], [3.926, 6.455, 23.516], [9.259, 5.396, 21.915], [5.606, 10.683, 21.928], [7.416, 9.176, 23.717], [9.166, 10.29, 24.002], [7.42, 6.457, 23.516], [9.167, 1.155, 25.474], [3.886, 0.743, 20.058], [2.056, 3.951, 19.826], [5.669, 10.293, 24.005], [7.426, 3.927, 23.708], [2.171, 3.596, 25.518], [0.493, 1.283, 21.407], [0.17, 2.706, 19.653], [4.11, 1.939, 21.57], [9.21, 2.51, 21.773], [0.422, 6.458, 23.515], [5.674, 5.043, 23.993], [5.67, 1.158, 25.481], [0.418, 7.7, 25.105], [2.166, 10.477, 21.916], [3.92, 7.701, 25.105], [2.218, 2.753, 18.124], [9.166, 8.845, 25.529], [4.037, 3.628, 20.286], [7.408, 1.329, 21.397], [2.14, 5.186, 21.88], [9.229, 4.0, 20.433], [0.42, 2.454, 25.098], [2.169, 6.401, 25.471], [3.924, 3.925, 23.706], [2.17, 1.155, 25.472], [0.418, 1.206, 23.515], [9.748, 7.986, 20.864], [0.545, 6.625, 21.417], [7.416, 7.701, 25.106], [3.941, 2.211, 15.7], [5.996, 3.968, 19.622], [2.169, 10.288, 24.0], [7.27, 1.27, 17.89], [3.849, 6.216, 21.309], [7.882, 2.693, 16.664], [9.123, 10.452, 21.723], [9.211, 0.272, 17.763], [3.515, 8.946, 18.796], [3.927, 1.206, 23.517], [2.169, 8.844, 25.527], [3.555, 9.292, 20.736], [0.442, 10.623, 19.725], [7.417, 1.207, 23.518], [0.422, 3.926, 23.704], [5.667, 8.848, 25.534], [2.173, 5.04, 23.993], [9.17, 6.403, 25.473], [5.672, 3.601, 25.52], [0.23, 9.592, 15.576], [3.832, 0.726, 17.855], [5.772, 5.314, 17.951], [5.933, 0.307, 16.782], [2.062, 6.37, 12.264], [7.746, 2.694, 19.617], [9.983, 9.524, 10.647], [1.585, 10.584, 17.115], [3.907, 5.315, 15.725], [9.984, 7.359, 16.27], [4.585, 0.387, 14.617], [2.067, 2.566, 21.38], [9.09, 0.493, 14.278], [8.017, 8.087, 18.956], [6.226, 7.063, 13.438], [1.49, 5.658, 17.089], [5.978, 2.737, 21.443], [2.105, 0.089, 14.191], [8.017, 6.451, 17.508], [0.22, 2.33, 16.203], [3.141, 5.768, 19.444], [2.127, 3.67, 15.861], [7.329, 7.074, 21.208], [3.633, 6.87, 17.534], [8.49, 6.228, 13.549], [3.702, 6.606, 13.748], [5.747, 3.803, 15.995], [6.672, 1.67, 14.186], [4.979, 7.89, 21.007], [9.102, 2.993, 14.769]]}, "run_times": ["melt and quench of 2 cells with the learned potential PET-MAD, 64 runs (174 atoms): 2,395 to 6,739 s each on 4 vCPUs (AMD EPYC, Intel Xeon).", "r²SCAN relaxation, 128 runs (174 atoms): 139 to 1,175 s each on 16 vCPUs (AMD EPYC, Intel Xeon).", "HSE06 single point, 4 runs (174 atoms): 492 to 1,382 s each on 16 vCPUs (AMD EPYC, Intel Xeon)."]}